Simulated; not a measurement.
{"formula": "Tb(SeO3)F", "space_group": "P2_1/m", "property": "band gap", "method": {"name": "HSE06, without phonons or spin–orbit coupling", "program": "our DFT code", "known_error": "In our tests on crystals other than halides to which it gave 4 to 6 eV, HSE06 missed 14 measured band gaps by 0.4 eV on average, nearly always too narrow, and 28 edges of absorption by as much, either way."}, "notes": ["HSE06's band edges were sought on its k-mesh, at points where the ground state's bands lie at or near their edges, and where its own levels pointed to a narrower gap. So a place that symmetry doesn't fix is usually taken from those bands, and is only rough.", "Real 4f levels can lie within the gap, and absorb light below it.", "Coordinates of k are in the reciprocal axes of the conventional cell.", "The remaining notes are on the crystal's structure and ground state.", "Tb is calculated as trivalent, with its 4f electrons held in the core, so their moment and levels are left out. Its PAW file is pslibrary's, regenerated with an added f projector that was set by agreement with VASP."], "structure": {"cell": {"a": 4.416, "b": 7.042, "c": 6.571, "beta": 96.15}, "sites": [["Tb", "2e", 0.0405, 0.25, 0.1326], ["Se", "2e", 0.8156, 0.25, 0.6472], ["O", "2e", 0.0764, 0.25, 0.4816], ["O", "4f", 0.061, 0.5743, 0.1813], ["F", "2e", 0.5404, 0.25, 0.1426]], "relaxed_in": "r²SCAN", "starting_structure": "a calculated one, made by putting other elements into a structure from the Materials Project or the Crystallography Open Database and relaxing it with the learned potential PET-OMat"}, "values": {"band_gap_eV": 5.49, "gap_type": "indirect", "valence_top_at": "zone-boundary point k = (0.5, 0, 0)", "conduction_bottom_at": "zone-boundary point k = (0.5, 0, −0.5)", "least_direct_gap_eV": 5.6, "least_direct_gap_at": "near k = (0.48, 0, −0.31)"}, "ground_state": {"method": "r²SCAN", "program": "our DFT code", "energy_above_hull_meV_per_atom": 15, "band_gap_eV": 4.45, "magnetic_order_without_4f_moments": "none"}, "notes_on_the_results": {"notes": ["The remaining notes are on the crystal's structure and ground state.", "Another structure of this formula, one built by analogy with a form of HoSeO₃F, in space group P2_1/c, lies 15 meV per atom below the crystal.", "Tb's filled 4f level can really lie above the anions' bands, and narrow the gap greatly. Tb₂O₃'s measured optical gap is 3.8 eV (quoted by Gillen et al., arXiv:1208.0503), while in our test HSE06 gave 5.1 with Tb's 4f shell frozen."]}, "run_times": {"this_property": ["Our DFT code, HSE06 single point with band energies (12 atoms, 24 k-points, bands at 4 k-points): 50 s on 16 vCPUs (AMD EPYC)."]}}